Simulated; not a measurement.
{"title": "On β-ZrF₄(-111), one Zr atom takes 3 C₂H₅ in exchange for the surface's halide", "sort": "ligand exchange", "process": "A model of a step in thermal atomic layer etching. Materials and reagents are varied systematically, so this pair needn't be a known or workable etch.", "surface": "β-ZrF₄(-111). The reacting atom is one of the top Zr atoms, chosen for its low coordination. It starts with 6 F as neighbours, of which 1 F is terminal.", "notation": "Each energy is that of its equation's right side less the left, so it's negative where energy is released. What isn't in square brackets is a gas.", "series": [{"series": "On fluorides and fluorinated surfaces, a metal atom takes 3 C₂H₅ in exchange for the surface's halide", "what_changes": "the surface", "here": "β-ZrF₄(-111)"}, {"series": "On surfaces of ZrF₄, a metal atom takes 3 C₂H₅ in exchange for the surface's halide", "what_changes": "the face or the site", "here": "β-ZrF₄(-111)"}, {"series": "On β-ZrF₄(-111), one Zr atom takes 3 of an anionic ligand in exchange for the surface's halide", "what_changes": "the ligand", "here": "C₂H₅"}, {"series": "On β-ZrF₄(-111), one Zr atom takes one C₂H₅ after another", "what_changes": "their number", "here": 3}], "method": {"slab": "The slab was cut from the crystal, at r²SCAN+rVV10's lattice, as a stoichiometric and nonpolar one whose ending the learned potential PET-MAD chose. Both its sides were relaxed in r²SCAN+rVV10 before its lowest atoms were held. For this record DFT relaxed all but the 40 held atoms of the slab's 135 (Zr₂₇F₁₀₈), in a periodic cell of 12.59 by 15.35 Å at 112° (1.80 nm²) that is 30 Å high.", "dft": "Plane-wave PAW DFT in our DFT code, with a cutoff of 570 eV (around which the plane waves fade out), the Γ point alone, Gaussian smearing of 0.02 eV and a dipole correction. Each gas is one molecule in a box, at the same cutoff. Structures were converged on r²SCAN+rVV10's own forces, to 0.03 eV/Å unless a doubt says otherwise, by our optimiser, in which a learned potential only chooses the next point. Each energy is then a single point with a search for lower electronic states, magnetic ones included. The values in HSE06-D3(BJ), rev-vdW-DF2, RPBE and ωB97M-V are such single points on r²SCAN+rVV10's structures, and not those methods' own minima or saddles. RPBE has no dispersion term, so can put a state that dispersion binds, as it does a large adsorbed molecule, far too high.", "search": "Each changed surface was searched with the potential PET-MAD-S 1.6, learned from r²SCAN without spin, with D3(BJ) added, in 432 to 768 relaxations from random starts, short hot dynamics, ligands placed anew and hops of anions. Only forms in which every ligand is whole and bonded to the reacting atom, and no other metal atom has moved by over 1.6 Å, were counted. Those counts include a deeper search, from new starts and with more moves of anions, for the surface with 2 C₂H₅ on its Zr atom and 2 F fewer, the surface with 3 C₂H₅ on its Zr atom and 3 F fewer and the surface without its Zr atom and 4 F. For the surface with 3 C₂H₅ on its Zr atom and 3 F fewer, DFT also relaxed a form that was found from another start, or on the matching slab of Hf. The vacancy was also searched without the limit on moves, which gained 0.1 eV at most. More starts were then made from these states' forms and their relatives' (with other ligands, or more or fewer, on this slab or a like one), and most were first relaxed and ranked with a second learned potential. Such a start led DFT to the given form of [the surface with 2 C₂H₅ on its Zr atom and 2 F fewer]. This record's counts and times leave out that ranking, and the starts that weren't kept. Molecules' shapes and spins were searched with the learned potential OrbMol-v2. DFT relaxed the lowest one or few of each, and its own lowest is given. A lower form may exist.", "crystal": "The bulk crystal is ZrF₄ in the space group C2/c, relaxed in r²SCAN+rVV10, with a 3×3×4 mesh of k-points."}, "known_errors": ["This sort missed our check against the temperatures at which chlorosilanes and TiCl₄ begin to etch fluoride powders, which tests only an order. Over 17 cases, the energy of an atom's whole removal from one flat face in r²SCAN+rVV10 put 28 of 38 like pairs (74%) in the measured order, where the mark was 75% and chance gives 50%. Those cases rest on seven slabs, and no other ligand or sort of surface was tested.", "A search with twice the effort and another seed led DFT to a form of one of the changed surfaces over 0.1 eV lower in 11 of 46 repeated cases (by up to 1.33 eV). Those repeats were made without any deeper search. On halides, slabs with 1.5 to 2.1 times the atoms changed 12 cases' energies by 0.076 eV on average (2.1% of their mean size), and by at most 0.22. VASP, on the same structures and where it found the same total moments, changed 26 cases' energies by 0.035 eV on average (1.3% of their mean size), and by at most 0.18. A finer k-mesh changed 24 cases' energies by 0.007 eV on average (0.2% of their mean size), and by at most 0.08.", "With two or more ligands on the atom, one search alone can miss a far lower form. ", "Molecules and crystals passed our check of the changes between like cases, against measured or tabulated enthalpies, which include the vibrations that these energies lack. r²SCAN+rVV10's mean errors, with their shares of the enthalpies' mean size, were 0.17 eV (5%) for 19 sublimations of halides, 0.10 eV (9%) for 13 gaseous dimers and adducts, 0.31 eV (33%) for 9 gas reactions that each exchange two to four F for Cl (half of it from InF₃ alone) and 0.33 eV (35%) for 4 reactions that form gaseous acetylacetonates. In the first two groups its values mostly lie above the enthalpies. On r²SCAN+rVV10's structures the four shares were 4, 8, 50 and 52% in HSE06-D3(BJ); 11, 10, 39 and 46% in rev-vdW-DF2; 43, 42, 41 and 53% in RPBE; 4, 5, 35 and 24% in ωB97M-V.", "Energies are electronic ones, extrapolated to no smearing, with no zero-point, thermal or entropy terms and no spin–orbit coupling. They hold for this slab and coverage, and the slab's size wasn't varied for this case.", "These are differences between minima. No barrier was calculated, nor any decomposition of the ligands, and each gas is the one written molecule, though some would condense or form larger ones."], "values": [{"quantity": "energy to take up the last ligand from its acid", "definition": "[the surface with 2 C₂H₅ on its Zr atom and 2 F fewer] + C₂H₆ → [the surface with 3 C₂H₅ on its Zr atom and 3 F fewer] + HF", "eV": {"r²SCAN+rVV10": 2.94, "HSE06-D3(BJ)": 2.86, "rev-vdW-DF2": 2.89, "ωB97M-V": 2.87}}, {"quantity": "energy for the atom to leave with its ligands", "definition": "[the surface with 3 C₂H₅ on its Zr atom and 3 F fewer] → [the surface without its Zr atom and 4 F] + ZrF(C₂H₅)₃", "eV": {"r²SCAN+rVV10": 2.26, "HSE06-D3(BJ)": 2.03, "rev-vdW-DF2": 1.55, "ωB97M-V": 2.23}}, {"quantity": "energy for the atom to leave as its plain halide", "definition": "[the starting surface] → [the surface without its Zr atom and 4 F] + ZrF₄", "eV": {"r²SCAN+rVV10": 2.75, "HSE06-D3(BJ)": 2.41, "RPBE": 0.52, "ωB97M-V": 2.74}}, {"quantity": "energy of the whole removal from this site", "definition": "[the starting surface] + 3 C₂H₆ → [the surface without its Zr atom and 4 F] + ZrF(C₂H₅)₃ + 3 HF", "eV": {"r²SCAN+rVV10": 10.34, "HSE06-D3(BJ)": 9.7, "rev-vdW-DF2": 9.48, "RPBE": 8.2, "ωB97M-V": 10.26}, "agreement": "The 4 methods with dispersion agree on the sign, and span 0.86 eV, or 8% of r²SCAN+rVV10's value. RPBE, without dispersion, has the same sign as r²SCAN+rVV10."}, {"quantity": "energy of the whole removal from the bulk crystal", "definition": "[one Zr atom's share of the bulk crystal] + 3 C₂H₆ → ZrF(C₂H₅)₃ + 3 HF", "eV": {"r²SCAN+rVV10": 10.19, "HSE06-D3(BJ)": 9.57, "rev-vdW-DF2": 9.35, "RPBE": 8.05, "ωB97M-V": 10.14}, "agreement": "The 4 methods with dispersion agree on the sign, and span 0.84 eV, or 8% of r²SCAN+rVV10's value. RPBE, without dispersion, has the same sign as r²SCAN+rVV10."}, {"quantity": "energy to take up the last ligand from another reagent", "definition": "[the surface with 2 C₂H₅ on its Zr atom and 2 F fewer] + Zn(C₂H₅)₂ → [the surface with 3 C₂H₅ on its Zr atom and 3 F fewer] + ZnF(C₂H₅)", "eV": {"r²SCAN+rVV10": 1.62, "HSE06-D3(BJ)": 1.65, "rev-vdW-DF2": 1.63, "ωB97M-V": 1.61}}, {"quantity": "energy of the whole removal from this site by that reagent", "definition": "[the starting surface] + 3 Zn(C₂H₅)₂ → [the surface without its Zr atom and 4 F] + ZrF(C₂H₅)₃ + 3 ZnF(C₂H₅)", "eV": {"r²SCAN+rVV10": 6.39, "HSE06-D3(BJ)": 6.04, "rev-vdW-DF2": 5.68, "RPBE": 4.35, "ωB97M-V": 6.48}, "agreement": "The 4 methods with dispersion agree on the sign, and span 0.80 eV, or 13% of r²SCAN+rVV10's value. RPBE, without dispersion, has the same sign as r²SCAN+rVV10."}], "notes": ["In the search for the surface with 2 C₂H₅ on its Zr atom and 2 F fewer, the learned potential met a form 2.65 eV below the given one, in which a ligand broke up or bonded to another atom than a metal's, and which DFT didn't calculate. That potential is unreliable where electrons pass to such a metal: it put a hydride on ZrF₄ 2.2 eV lower with its H moved to an F, which in r²SCAN+rVV10 is 2.7 eV higher.", "With 2 C₂H₅, a form with a ligand on a neighbouring atom may lie lower.", "In the search for the surface with 3 C₂H₅ on its Zr atom and 3 F fewer, the learned potential met a form 2.24 eV below the given one, in which a ligand broke up or bonded to another atom than a metal's, and which DFT didn't calculate. That potential is unreliable where electrons pass to such a metal: it put a hydride on ZrF₄ 2.2 eV lower with its H moved to an F, which in r²SCAN+rVV10 is 2.7 eV higher.", "With 3 C₂H₅, a form with a ligand on a neighbouring atom may lie lower."], "states": {"about": "All of these are r²SCAN+rVV10's, unless a key names another method. An atom's number is its place in the cell, and a bonded neighbour is any atom within about 1.3 times the sum of the covalent radii. A slab's gap and edges are those of the whole thin slab at its k-points, surface states and underside included, so they aren't the material's own. Where a molecule has no bound empty level, its LUMO is a state of its box. The dipole is the whole cell's, and is positive where its positive end is on top. Numbers differ from state to state. Positions are those of the reacting atom, its ligands and their bonded neighbours, or of the atoms around a vacancy, with the vacuum along +z.", "each": [{"state": "the starting surface", "formula": "Zr₂₇F₁₀₈", "bonded_neighbours_Å": {"Zr17": "F112 1.88, F49 1.99, F70 2.06, F61 2.09, F73 2.10, F77 2.11"}, "bonds_that_tie_it_to_the_surface_Å": {"Zr17": [1.99, 2.06, 2.09, 2.1, 2.11]}, "bader_charges_e": {"Zr17": 2.89}, "gap_eV": {"r²SCAN+rVV10": 5.53, "HSE06-D3(BJ)": 7.02}, "band_edges_from_the_vacuum_eV": {"r²SCAN+rVV10": {"highest_filled": -10.1, "lowest_empty": -4.57}, "HSE06-D3(BJ)": {"highest_filled": -11.23, "lowest_empty": -4.21}}, "dipole_e_Å": 0.5, "positions_Å": "Zr17 1.14 2.70 14.74; F49 -0.49 1.56 14.67; F61 -0.09 4.36 14.44; F70 2.49 1.14 14.52; F73 2.74 4.02 14.41; F77 0.91 2.79 12.64; F112 1.22 2.90 16.60"}, {"state": "the surface with 2 C₂H₅ on its Zr atom and 2 F fewer", "formula": "Zr₂₇C₄H₁₀F₁₀₆", "other_starts_relaxed_by_dft_lie_higher_by_eV": [0.22, 0.28, 0.3, 0.35], "bonded_neighbours_Å": {"Zr17": "C134 2.13, C141 2.20, C142 2.62, F72 2.16, F76 2.16, F60 2.19, F69 2.26, H146 2.22, H137 2.37"}, "bonds_that_tie_it_to_the_surface_Å": {"Zr17": [2.16, 2.16, 2.19, 2.26]}, "ligands'_bonds_to_metal_atoms_Å": ["C₂H₅: C134–Zr17 2.13", "C₂H₅: C141–Zr17 2.20, C142–Zr17 2.62, H146–Zr17 2.22"], "rise_from_its_starting_place_Å": 0.14, "bader_charges_e": {"Zr17": 2.42, "C134": -0.43, "C141": -0.36, "sum over the ligands": -0.74}, "gap_eV": {"r²SCAN+rVV10": 2.14, "HSE06-D3(BJ)": 3.1}, "dipole_e_Å": 0.93}, {"state": "the surface with 3 C₂H₅ on its Zr atom and 3 F fewer", "formula": "Zr₂₇C₆H₁₅F₁₀₅", "other_starts_relaxed_by_dft_lie_higher_by_eV": [0.61, 0.61, 0.76, 0.79, 0.82], "bonded_neighbours_Å": {"Zr17": "F49 2.10, F69 2.18, F75 2.22, F117 2.58, C133 2.23, C147 2.24, C140 2.71"}, "bonds_that_tie_it_to_the_surface_Å": {"Zr17": [2.1, 2.18, 2.22, 2.58]}, "ligands'_bonds_to_metal_atoms_Å": ["C₂H₅: C133–Zr17 2.23", "C₂H₅: C140–Zr10 2.33, C140–Zr17 2.71", "C₂H₅: C147–Zr17 2.24"], "rise_from_its_starting_place_Å": 0.35, "bader_charges_e": {"Zr17": 2.46, "C133": -0.42, "C140": -0.46, "C147": -0.41, "sum over the ligands": -1.35}, "gap_eV": {"r²SCAN+rVV10": 1.93, "HSE06-D3(BJ)": 2.92}, "band_edges_from_the_vacuum_eV": {"r²SCAN+rVV10": {"highest_filled": -6.2, "lowest_empty": -4.27}, "HSE06-D3(BJ)": {"highest_filled": -6.83, "lowest_empty": -3.91}}, "dipole_e_Å": 0.76, "positions_Å": "Zr10 4.08 5.74 14.10; Zr17 1.06 1.89 15.09; F49 -0.94 1.33 14.80; F69 2.98 0.94 14.69; F75 0.64 2.46 12.99; F117 0.96 -0.50 14.13; C133 0.26 3.53 16.38; C134 -0.89 3.19 17.32; H135 -0.09 4.27 15.63; H136 1.06 4.05 16.93; H137 -1.70 2.67 16.82; H138 -1.32 4.09 17.78; H139 -0.55 2.55 18.14; C140 2.96 3.80 14.77; C141 3.43 3.28 16.12; H142 1.97 4.28 14.77; H143 3.09 3.11 13.95; H144 4.43 2.86 16.03; H145 3.43 4.07 16.87; H146 2.83 2.47 16.59; C147 1.04 0.47 16.82; C148 -0.22 -0.36 17.07; H149 1.90 -0.19 16.69; H150 1.25 1.09 17.71; H151 -0.43 -1.01 16.21; H152 -0.11 -1.01 17.94; H153 -1.10 0.26 17.24"}, {"state": "C₂H₆", "formula": "C₂H₆", "bonded_neighbours_Å": {"H1": "C2 1.09"}, "bader_charges_e": {"H1": -0.02, "C2": 0.06}}, {"state": "HF", "formula": "HF", "bonded_neighbours_Å": {"H1": "F2 0.92"}, "bader_charges_e": {"H1": 0.72, "F2": -0.72}}, {"state": "the surface without its Zr atom and 4 F", "formula": "Zr₂₆F₁₀₄", "other_starts_relaxed_by_dft_lie_higher_by_eV": [0.15, 0.15, 0.18, 0.33], "bonded_neighbours_Å": {"F58": "Zr11 1.89", "F73": "Zr9 2.07, Zr12 2.27", "F67": "Zr14 1.88", "F107": "Zr10 1.88", "Zr10": "F107 1.88, F55 2.07, F75 2.08, F56 2.09, F57 2.11, F52 2.13, F110 2.28", "Zr5": "F113 1.87, F95 1.99, F102 2.05, F40 2.07, F38 2.07, F94 2.14", "Zr12": "8 F at 2.07 to 2.27"}, "gap_eV": {"r²SCAN+rVV10": 5.57, "HSE06-D3(BJ)": 7.06}, "dipole_e_Å": 0.59, "positions_Å": "Zr5 -2.68 0.66 13.76; Zr10 4.08 5.87 13.94; Zr11 -1.80 5.21 13.11; Zr12 3.36 3.15 10.77; F58 -1.34 3.99 14.48; F67 3.82 1.12 14.95; F73 1.38 3.25 11.87; F107 3.25 5.22 15.50"}, {"state": "ZrF(C₂H₅)₃", "formula": "ZrC₆H₁₅F", "other_starts_relaxed_by_dft_lie_higher_by_eV": [0.03], "bonded_neighbours_Å": {"Zr1": "F2 1.91, C17 2.21, C10 2.23, C3 2.23, C18 2.76"}, "bader_charges_e": {"Zr1": 2.28, "F2": -0.71, "C3": -0.44, "C10": -0.45, "C17": -0.43}, "homo_lumo_gap_eV": {"r²SCAN+rVV10": 4.23, "HSE06-D3(BJ)": 5.23}, "positions_Å": "Zr1 9.98 8.59 7.54; F2 9.37 7.47 6.11; C3 8.16 9.23 8.65; C4 7.46 10.30 7.81; H5 8.41 9.61 9.65; H6 7.50 8.37 8.80; H7 8.08 11.19 7.67; H8 6.53 10.65 8.27; H9 7.20 9.93 6.82; C10 11.35 7.38 8.81; C11 12.85 7.64 8.62; H12 11.06 7.58 9.86; H13 11.13 6.32 8.64; H14 13.11 8.69 8.83; H15 13.47 7.03 9.27; H16 13.16 7.44 7.59; C17 11.08 10.39 6.88; C18 11.16 10.97 8.30; H19 12.07 10.11 6.51; H20 10.64 11.09 6.17; H21 12.08 11.51 8.50; H22 11.12 10.20 9.09; H23 10.32 11.65 8.51"}, {"state": "ZrF₄", "formula": "ZrF₄", "bonded_neighbours_Å": {"Zr1": "F5 1.90, F3 1.90, F2 1.90, F4 1.90"}, "bader_charges_e": {"Zr1": 2.75, "F5": -0.69}}, {"state": "Zn(C₂H₅)₂", "formula": "ZnC₄H₁₀", "bonded_neighbours_Å": {"Zn1": "C2 1.93, C9 1.93"}, "bader_charges_e": {"Zn1": 0.78, "C9": -0.31}}, {"state": "ZnF(C₂H₅)", "formula": "ZnC₂H₅F", "bonded_neighbours_Å": {"Zn1": "F2 1.74, C3 1.90"}, "bader_charges_e": {"Zn1": 0.99, "F2": -0.72, "C3": -0.27}}]}, "run_times": ["r²SCAN+rVV10 relaxation in our DFT code, with the learned potential PET-MAD choosing the steps, 22 runs (130 to 153 atoms): 48 to 391 s each on 16 vCPUs (AMD EPYC, AMD EPYC 9755, Intel Xeon).", "r²SCAN+rVV10 single point in our DFT code, with a search for lower electronic states, 22 runs (130 to 153 atoms): 89 to 388 s each on 16 vCPUs (AMD EPYC, AMD EPYC 9755, Intel Xeon, Intel Xeon 6975P-C).", "search for low forms with the learned potential PET-MAD and D3(BJ), 9 runs (130 to 153 atoms): 1,907 to 7,234 s each on 16 vCPUs (AMD EPYC, Intel Xeon).", "search for low forms with the learned potential PET-MAD and D3(BJ) (135 atoms): 2,997 s on 32 vCPUs (AMD EPYC).", "rev-vdW-DF2 single point in our DFT code, with a search for lower electronic states, 5 runs (130 to 153 atoms): 48 to 185 s each on 16 vCPUs (AMD EPYC, AMD EPYC 9755).", "RPBE single point in our DFT code, with a search for lower electronic states, 5 runs (130 to 153 atoms): 39 to 140 s each on 16 vCPUs (AMD EPYC, AMD EPYC 9755).", "HSE06-D3(BJ) single point in our DFT code, with a search for lower electronic states, 3 runs (130 to 135 atoms): 20 to 23 s each on one H200.", "ωB97M-V single point in our DFT code, with a search for lower electronic states, 3 runs (135 to 153 atoms): 58 to 66 s each on one H100.", "HSE06-D3(BJ) single point in our DFT code, with a search for lower electronic states, 2 runs (147 to 153 atoms): 26 to 31 s each on one H100.", "search for a molecule's low forms with the learned potential OrbMol-v2, 6 runs (2 to 23 atoms): 11 to 172 s each on 8 vCPUs (AMD EPYC, Intel Xeon).", "r²SCAN+rVV10 relaxation of a molecule in our DFT code, with the learned potential OrbMol-v2 choosing the steps, 7 runs (2 to 23 atoms): 12 to 81 s each on 16 vCPUs (AMD EPYC, Intel Xeon).", "r²SCAN+rVV10 single point of a molecule in our DFT code, with a search for lower electronic states, 5 runs (2 to 15 atoms): 32 to 51 s each on 8 vCPUs (AMD EPYC).", "rev-vdW-DF2 single point of a molecule in our DFT code, with a search for lower electronic states, 5 runs (2 to 15 atoms): 18 to 36 s each on 8 vCPUs (AMD EPYC).", "RPBE single point of a molecule in our DFT code, with a search for lower electronic states, 5 runs (2 to 15 atoms): 9 to 18 s each on 8 vCPUs (AMD EPYC).", "HSE06-D3(BJ) single point of a molecule in our DFT code, with a search for lower electronic states, 2 runs (2 to 8 atoms): 19 to 24 s each on 8 vCPUs (AMD EPYC).", "ωB97M-V single point of a molecule in our DFT code, with a search for lower electronic states, 2 runs (2 to 8 atoms): 65 to 66 s each on 8 vCPUs (AMD EPYC).", "ωB97M-V single point in our DFT code, with a search for lower electronic states, 2 runs (130 atoms): 57 to 63 s each on one H200.", "r²SCAN+rVV10 single point of a molecule in our DFT code, with a search for lower electronic states, 2 runs (23 atoms): 85 to 237 s each on 16 vCPUs (AMD EPYC, Intel Xeon).", "rev-vdW-DF2 single point of a molecule in our DFT code, with a search for lower electronic states (23 atoms): 109 s on 16 vCPUs (Intel Xeon).", "RPBE single point of a molecule in our DFT code, with a search for lower electronic states (23 atoms): 57 s on 16 vCPUs (Intel Xeon).", "HSE06-D3(BJ) single point of a molecule in our DFT code, with a search for lower electronic states (23 atoms): 63 s on 16 vCPUs (AMD EPYC).", "ωB97M-V single point of a molecule in our DFT code, with a search for lower electronic states (23 atoms): 175 s on 16 vCPUs (AMD EPYC).", "HSE06-D3(BJ) single point of a molecule in our DFT code, with a search for lower electronic states, 3 runs (5 to 15 atoms): 10 to 13 s each on one H200.", "ωB97M-V single point of a molecule in our DFT code, with a search for lower electronic states, 3 runs (5 to 15 atoms): 14 to 20 s each on one H200.", "r²SCAN+rVV10 single point of the bulk crystal in our DFT code, with a search for lower electronic states (30 atoms): 18 s on 16 vCPUs (AMD EPYC).", "rev-vdW-DF2 single point of the bulk crystal in our DFT code, with a search for lower electronic states (30 atoms): 11 s on 16 vCPUs (AMD EPYC).", "RPBE single point of the bulk crystal in our DFT code, with a search for lower electronic states (30 atoms): 10 s on 16 vCPUs (AMD EPYC).", "HSE06-D3(BJ) single point of the bulk crystal in our DFT code, with a search for lower electronic states (30 atoms): 23 s on one H200.", "ωB97M-V single point of the bulk crystal in our DFT code, with a search for lower electronic states (30 atoms): 36 s on one H200."]}